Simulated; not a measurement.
{"formula": "TbNiGa", "space_group": "Pnma", "property": "surface energy and work function", "of": {"face": "(1 0 0)", "termination": "Tb, with Ga at 1.07 Å beneath it as cut"}, "method": {"name": "r²SCAN on a slab", "program": "our DFT code", "known_error": "In our r²SCAN tests, work functions were 0.2 eV too low on average and up to 0.7 (37 faces of 16 crystals), and five elements' mean surface energies within 21% of measurement; compounds' are untested."}, "notes": ["The slab has no spin, so any moment that Ni would take up at the face is left out.", "The surface stress is rough: in our test on one face of a metal, it went from 0.8 to 1.9 N/m with the mesh and the thickness.", "The cut breaks 19.3 Tb–Ga (3.01 to 3.09 Å), 19.3 Tb–Ni (3.14 to 3.25 Å), 12.9 Tb–Tb (3.52 to 3.56 Å) and 6.4 Ni–Ga (2.62 Å) bonds per nm², for the two new faces together.", "The slab is bare and stoichiometric. A learned potential (PET-OMat) chose its cut and starting positions, from which r²SCAN relaxed it. A reconstruction may have been missed, and no other thickness was tried.", "The remaining notes are on the crystal's structure and ground state.", "Tb is calculated as trivalent, with its 4f electrons held in the core, so their moment and levels are left out. Its PAW file is pslibrary's, regenerated with an added f projector that was set by agreement with VASP."], "caution": "The crystal's structure or ground state is in some doubt; see the notes after the results.", "structure": {"cell": {"a": 6.873, "b": 4.297, "c": 7.222}, "sites": [["Tb", "4c", 0.0205, 0.25, 0.1959], ["Ni", "4c", 0.2952, 0.25, 0.9081], ["Ga", "4c", 0.1765, 0.25, 0.5805]], "relaxed_in": "r²SCAN", "starting_structure": "a calculated one from the Materials Project", "slab": {"atoms": 24, "thickness_A": 13.7, "surface_cell": {"a": 4.3, "b": 7.22, "gamma": 90.0}}}, "values": {"surface_energy_J_per_m2": 1.47, "work_function_eV": 2.72, "tensile_surface_stress_averaged_over_directions_N_per_m": 1.2, "outer_atoms_move_out_from_slab_middle_A": {"Tb": -0.22}}, "ground_state": {"method": "r²SCAN", "program": "our DFT code", "energy_above_hull_meV_per_atom": 0, "magnetic_order_without_4f_moments": "none"}, "notes_on_the_results": {"notes": ["Another cut of this face gives 1.5 J/m², as the mean of its two sides.", "Another cut of this face gives 1.48 J/m², as the mean of its two sides.", "The remaining notes are on the crystal's structure and ground state.", "Learned potentials relaxed some other structures of this formula and put them higher, and DFT didn't calculate them, so one may still be lower."]}, "run_times": {"this_property": ["The learned potential PET-OMat, first guess at the structure, which DFT may not use (12 atoms): 7 s on 4 vCPUs (Intel Xeon).", "The learned potential PET-OMat, screening and relaxations of candidate slabs, 3 runs (at most 112 atoms): from 37 s (1 face) to 2.8 min (13 faces) on 16 vCPUs, summing to 4.6 min.", "Our DFT code, r²SCAN relaxation in a fixed cell, 6 runs (cell with vacuum): from 25 s (24 atoms, 45 k-points, 5 steps) to 1.7 min (48 atoms, 27 k-points, 5 steps) on 16 vCPUs, summing to 5.9 min.", "Our DFT code, r²SCAN single point, 3 runs: from 66 s (12 atoms, 1,040 k-points) to 7.1 min (36 atoms, 78 k-points, cell with vacuum) on 4 vCPUs, summing to 12 min.", "Our DFT code, r²SCAN single point, 7 runs: from 29 s (12 atoms, 936 k-points) to 2.0 min (48 atoms, 52 k-points, cell with vacuum) on 16 vCPUs, summing to 8.4 min.", "Together these used 5.8 vCPU-hours.", "These runs were for 6 cuts of its faces together."]}}